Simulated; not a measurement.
{"formula": "Nb5VSn2", "space_group": "P-4m2", "property": "altermagnetism and spin splitting", "method": {"name": "r²SCAN", "program": "dft", "known_error": "Its classing of a given order agreed with a second analysis for all 137 antiferromagnets in our tests, so it is as sure as the calculated order and structure."}, "notes": ["In the calculated order, spins are opposed in all of the V–V pairs at 5.25 Å and in none at 5.30 Å. The real crystal's pattern can be another.", "The values leave out spin–orbit coupling.", "The remaining notes are on the crystal's structure and ground state.", "r²SCAN can give a metal moments that are too large, or that the real one lacks, and can choose the wrong order."], "structure": {"cell": {"a": 5.251, "c": 5.297}, "sites": [["Nb", "1a", 0, 0, 0], ["Nb", "4k", 0.2478, 0.5, 0.2421], ["V", "1d", 0, 0, 0.5], ["Sn", "2g", 0, 0.5, 0.7424]], "relaxed_in": "r²SCAN", "starting_structure": "a calculated one from the Open Quantum Materials Database"}, "values": {"is_altermagnet": false, "largest_spin_moment_within_a_sphere_μB": 1.57}, "ground_state": {"method": "r²SCAN", "program": "dft", "energy_above_hull_meV_per_atom": 17, "magnetic_order": "antiferromagnetic"}, "notes_on_the_results": {"notes": ["It isn't an altermagnet, since a translation takes one spin's atoms to the other's, which makes the two spins' bands the same at every k-point. None of the orders that were searched is one."]}}